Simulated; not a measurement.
{"formula": "LaSc2Ag", "space_group": "P4/mmm", "property": "orbital make-up of the electronic states", "method": {"name": "r²SCAN, with Löwdin's projections of the states", "program": "our DFT code", "known_error": "In our tests on 61 crystals, our DFT code and VASP agreed within 0.05 eV on a centre and 1 point on a share nine times in ten, but another choice of orbitals often changes a share by 10 to 60% of itself, and typically moves a centre by 0.1 eV, or by 0.3 for an early metal's d and 0.7 for a metal's p."}, "notes": ["Our DFT code projects the states on free atoms' orbitals, made orthogonal by Löwdin's method, and our own script averages over energy, so counts and shares are approximate.", "A shell's centre is the mean energy of the middle 80% of its filled states, over all its element's atoms, and its marks are the means around their 10% and 90% points. Its count includes its share of the bonds, so a formally empty shell has one too.", "Energies are from the Fermi level, and states are counted down to −12 eV, or −17 for La 5d and Sc 3d. A shell may have gaps between its marks, so its centre is a mean and needn't be a level. Weight in a distant band can pull a mark far out, and the centre too.", "Densities of states are of both spins, and are converged to about 5%, except beside narrow peaks and in dips. Those at the Fermi level are averaged over about 0.1 eV, so beside a steep edge they take in its tail.", "The rest of the states lies in shells that aren't named, such as most elements' outer s, or in no orbital, as between the atoms. Most metals' empty p shells aren't projected on, so their neighbours' counts and shares take in part of that weight.", "The d shells of La and Sc are wide enough to take in part of the neighbours' states, so their weight in the filled states and at the Fermi level can be too high.", "The f shell of La is empty in the free atom, so its count is mixed in from other states, and its weight in the filled states and at the Fermi level depends much on the projection."], "caution": "The crystal's structure or ground state is in some doubt; see the notes after the results.", "values": {"filled_shells": {"La 5d": {"electrons_per_atom": 2.7, "centre_eV": -1.02, "lower_mark_eV": -2.3, "upper_mark_eV": -0.3}, "La 4f": {"electrons_per_atom": 0.1, "centre_eV": -0.59, "lower_mark_eV": -1.4, "upper_mark_eV": -0.1}, "Sc 3d": {"electrons_per_atom": 1.7, "centre_eV": -1.06, "lower_mark_eV": -4.1, "upper_mark_eV": -0.2}, "Ag 4d": {"electrons_per_atom": 9.7, "centre_eV": -5.21, "lower_mark_eV": -5.6, "upper_mark_eV": -4.8}}, "states_at_the_fermi_level_per_eV_per_atom": 1.01, "mean_states_per_eV_per_atom_in_ranges_from_the_fermi_level": {"−1.5 to 0 eV": 1.0, "−0.3 to 0 eV": 0.99, "0 to 0.3 eV": 0.8, "0 to 1.5 eV": 1.35}, "shares_at_the_fermi_level_percent": {"Sc 3d": 53, "La 5d": 22, "La 4f": 3, "Ag 4d": 3, "the rest": 19}, "states_at_the_fermi_level_per_eV_per_atom_of_its_element": {"La 5d": 0.9, "La 4f": 0.11, "Sc 3d": 1.07, "Ag 4d": 0.1}}, "structure": {"cell": {"a": 3.488, "c": 8.312}, "sites": [["La", "1a", 0, 0, 0], ["Sc", "2h", 0.5, 0.5, 0.3008], ["Ag", "1b", 0, 0, 0.5]], "relaxed_in": "r²SCAN", "starting_structure": "a calculated one from the Alexandria database"}, "ground_state": {"method": "r²SCAN", "program": "our DFT code", "energy_above_hull_meV_per_atom": 60, "magnetic_order": "antiferromagnetic"}, "notes_on_the_results": {"notes": ["Within 1.5 eV of the Fermi level the density of states, per eV and atom and averaged over about 0.1 eV, is highest (2.16) at +1.45 eV. Within 1.5 eV of the Fermi level it is lowest (0.63) at the lower end of that range.", "The remaining notes are on the crystal's structure and ground state.", "DFT often gives a metal weak moments that the real one lacks, so this one's may not be real."]}, "run_times": {"this_property": ["Our DFT code, r²SCAN single point with density of states (8 atoms, 300 k-points, 1,444-point k-mesh for the density of states, spin-polarised): 48 s on 16 vCPUs (AMD EPYC)."]}}